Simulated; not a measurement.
{"title": "A matched pair for the selective deposition of Ru: RuO₄, with Hacac as the inhibitor, on TiN(100) and on Si₃N₄", "precursor": "RuO₄ [ruthenium tetroxide]", "inhibitor": "Hacac [acetylacetone (enol)]", "co-reactant": "H₂ [hydrogen]", "series": ["Selective deposition: each precursor, after Hacac [acetylacetone (enol)], on two surfaces. The first is bare TiN(100), and the second is amorphous Si₃N₄ with 4.3 NH₂ and 4.3 NH per nm²", "Selective deposition: RuO₄ [ruthenium tetroxide], after each inhibitor, on two surfaces. The first is bare TiN(100), and the second is amorphous Si₃N₄ with 4.3 NH₂ and 4.3 NH per nm²"], "method": "Plane-wave PAW DFT, on periodic slabs. Learned potentials quenched any glass and proposed the poses and paths, and r²SCAN+rVV10 refined the lowest, so it gives the structures, bond lengths and charges. The other functionals' energies are single points on those structures, with hybrids only where the slab has a gap. A lower pose or path may exist, and only a few sorts of first reaction were searched. On a layer those were up to three sorts at what is left of the surface, and one attack on the inhibitor.", "known_errors": "Such calculations failed our test of whether they predict a measured selectivity. A kinetic rule, which we fixed beforehand, turned their energies into a call of growth on one surface, on the other, or with no selectivity. It was right for 22 of 50 published cases (44%), where always saying “no selectivity” is right for 25. Of the 25 selective cases it got 6 and had 3 backwards, and it called 9 of the other 25 selective. Where all the functionals agreed it was right for 19 of 38. On 24 further cases it got 11, as does that same guess. This tests the slabs, the energies and that rule together, and says nothing of any one energy's accuracy. The simpler comparisons of rates that are given here weren't tested themselves, and neither they nor the methods' agreement should be read as a forecast of whether or where a film grows. Each surface is one small, ideal patch, which is taken to stay as it is. A rate is that of the most reactive site that was found, however scarce, so a face with few such sites can seem as reactive as one with many. Steps, grain boundaries, dirt, later reactions, the precursor's decomposition in the gas and the growth of nuclei are left out, so a ratio of first steps' rates isn't a film's selectivity. This method's transition states missed our check against measurements: r²SCAN+rVV10 put 18 of 19, mostly of small molecules on silicon and metals, lower against the gas than experiments do, and was off by 0.38 eV on average (76% of their mean size, or 3.7 decades in a rate at 250 °C), and rev-vdW-DF2 by 0.30 eV (59%). A second check judged r²SCAN+rVV10's mean errors by pass marks that we fixed beforehand. Its measurements are mostly of small molecules, and its desorptions mostly of weakly bound ones, near 200 K. The 55 free-energy barriers to desorption from metals were 22% off, mostly too high, which passes, but is no better than guessing one value for all (rev-vdW-DF2 was 30% off, mostly too low, and misses). Without Au and Ag r²SCAN+rVV10's error is 32%, which would miss. The 31 on bare oxides and graphite were 18% off, which passes (rev-vdW-DF2 was 29% off, and misses). The 20 prefactors of desorption were 1.5 decades off, mostly too high, which only just passes, but is no better than guessing one value for all. The 16 free-energy barriers to a first reaction on metals were 26% off, mostly too low, which misses (rev-vdW-DF2 was 26% off, mostly too low, and misses). The 14 free-energy barriers to a layer's decomposition on metals were 51% off, mostly too high, which misses, and is no better than guessing one value for all (rev-vdW-DF2 was 50% off, and misses). The worst was four times too high, in a perfect layer that left its fragments no free site, and 3 more layers gave no value. The 10 chances that a precursor reacts at a collision were 4.2 decades off, too high in 8, which misses, and is no better than guessing one value for all (rev-vdW-DF2 was 4.0 decades off, too high in 8, and misses). About half of those references are our estimates from the dose that saturates a face, whereas the calculation is for its best site. The 12 chances that H₂ or CH₄ reacts at a collision with a metal were 1.6 decades off, too high in 12, which passes (rev-vdW-DF2 was 1.0 decades off, too high in 10, and passes). The 43 full layers' densities were 27% off, which misses. On metals the outcome was right for 42 of 43 molecules that react on heating, and 18 of 27 that leave whole, which misses. Another 5 of its slowest cases hadn't ended. No rate was checked for a precursor of Mo, Ru or Hf, on a native oxide, or for any precursor on a layer. The Si₃N₄ slab isn't in its lowest form. The values here count from the slab as it was prepared, unless they say otherwise.", "definitions": "Energies are electronic ones, in eV, with no zero-point term. A binding energy, a top and a reaction energy count from the surface and the molecule apart, and are negative where they lie lower. A reaction's top is its highest saddle, or what stands in for one, and its products may lie higher still. Its barrier is that top above the whole molecule's bound state, as it's given. No barrier was searched between that state and the gas or a path's start, so the desorption barrier is taken as the binding's size. A reaction's values are those of the site where its path was followed, and its product may lie lower at another. A table of the fastest reaction's rates takes each method's own fastest at each temperature. But on a layer each reaction's way in from the gas was followed too, and gives the top where it's the harder step. A layer's loss counts from the intact layer, with any co-reactant apart. It's that of one of the better-held molecules, so a weaker one may go sooner, and the last ones later. A method that has no value for it is given r²SCAN+rVV10's in the fates. Those and the uptakes are a freshly dosed layer's, before any co-reactant. A star marks what is bound to the surface, and ·H a molecule or ligand that has taken up a hydrogen.", "rates": {"about": "Rates are by transition-state theory, from each named method's energies on r²SCAN+rVV10's structures, with a value for each temperature. The spread is the range of the methods' logarithms. rev-vdW-DF2 and optB88-vdW are close kin, so their agreement shows little. Gases are ideal, with their translation, rigid rotation, symmetry number and spin. Calculated vibrations are r²SCAN+rVV10's harmonic ones, of the whole molecule and of the surface's light atoms that it engages. A small imaginary one counts as real, and any under 50 cm⁻¹ is raised to that. Vibrations from the clean face are r²SCAN+rVV10's harmonic ones for the same sort of state without the inhibitor, so they leave out any entropy that crowding takes. Estimated vibrations come from a rule of ours, which turns a gas's rigid motions into soft vibrations and is fitted to calculated ones, so their prefactors are only typical ones. On 919 calculated states, most of them outside that fit, it misses the free energy's thermal part by 12% on average (about 13-fold in a rate at 280 °C), and by far more with bulky ligands, so it's shifted to match a like calculated state where there is one. Every site is taken to cover 0.2 nm², to match the calculated one, to ignore its neighbours and to trap each molecule that strikes it while it's empty. Desorption follows from that by detailed balance. “At once” marks a constant over kT/h, about 10¹³ s⁻¹, where this theory fails and no spread is given. A reaction's rate is how fast an unreacted site is converted for good, if that were its only reaction. A product can fall back until its by-product leaves, or until a further step uses it up, which is assumed to take a second. Only the time that a site spends unreacted is counted, unless a reaction's note says otherwise, so a rate can exceed that step's. A layer's group that leaves as a molecule counts as lost only once it's in the gas. An H atom that splits off an arriving molecule on a metal is assumed not to return. The rate includes the wait for a molecule, so it can't exceed the collisions, and methods that all reach that limit may still differ on the barrier. Tunnelling, other conformers and a weakly bound molecule's free gliding are left out, so the spread isn't the whole error. These are single steps on an ideal face, and not rates of growth.", "celsius": [150, 250, 350], "pressures_Pa": {"precursor": 10, "inhibitor": 100, "co-reactant": 100}}, "surfaces": {"TiN(100)": {"is": "bare TiN(100)", "work_function_eV": {"r²SCAN+rVV10": 2.79}}, "Si₃N₄": {"is": "amorphous Si₃N₄ with 4.3 NH₂ and 4.3 NH per nm²", "note": "This is one patch of 1.2 nm² of one glass, whose sites differ from each other and from other patches'. Its top has tetrahedra that share an edge, which may be unusually reactive.", "slab's_band_edges_from_the_vacuum_eV": {"r²SCAN+rVV10": {"highest_filled": -4.53, "lowest_empty": -0.76}, "HSE06-D3(BJ)": {"highest_filled": -5.15, "lowest_empty": -0.75}}}}, "precursor_on_the_clean_surfaces": {"TiN(100)": {"cell": "1.16 nm², 104 atoms before the gas, 3×3 k-points and 540 eV", "doubts": ["Some of these results are doubtful; see the notes after them."], "whole_molecule": {"held_by": "4 bonds between its O and the face's Ti and 1 bond between its Ru and the face's N", "shortest_distances_Å": {"its O to the face's Ti": 1.73, "its Ru to the face's N": 1.98}, "its_most_stretched_bond": "Ru–O, by 22%", "bader_charge_of_the_bound_molecule_e": -2.63, "binding_energy_eV": {"r²SCAN+rVV10": -8.75, "rev-vdW-DF2": -7.29, "optB88-vdW": -7.72, "spread": "1.46 eV (17%)"}, "vibrations": "calculated", "desorption": {"log10_rate_constant_per_second": {"r²SCAN+rVV10": [-85.8, -66.1, -52.7], "rev-vdW-DF2": [-68.4, -51.9, -40.8], "optB88-vdW": [-73.5, -56.1, -44.3], "spread": [17.4, 14.2, 11.9]}}}, "fastest_reaction_by_r²SCAN+rVV10_at_250_C": {"equation": "RuO₄ → RuO₂* + O* + O*, in which further bonds part too", "doubts": ["Some of these results are doubtful; see the notes after them."], "sort": "scission of its Ru–O bond", "lengths_at_its_top_Å": {"Ru–O, parting": 2.93}, "bader_charge_of_the_gas's_atoms_at_its_end_e": -3.13, "reaction_energy_eV": {"r²SCAN+rVV10": -7.85, "rev-vdW-DF2": -6.43, "optB88-vdW": -6.95, "spread": "1.42 eV (18%)"}, "vibrations": "calculated", "notes_on_the_results": {"doubts": ["By r²SCAN+rVV10 at 250 °C its product mostly falls back, so its rate rests on the assumed further step, and would be higher if that is quicker.", "One of its bonds parts where no saddle was located, so its saddle is that of another stage.", "Bonds other than its own changed too, and the energies include that."]}}, "notes_on_the_results": {"doubts": ["The bound molecule has a bond far longer than in the gas (Ru–O, by 22%), so it's only loosely called whole."]}}, "Si₃N₄": {"cell": "1.16 nm², 105 atoms before the gas, 1×1 k-points and 540 eV", "doubts": ["Some of these results are doubtful; see the notes after them."], "whole_molecule": {"held_by": "2 bonds between its O and the face's Si and 2 bonds between its Ru and the face's N", "shortest_distances_Å": {"its O to the face's Si": 1.71, "its Ru to the face's N": 2.25}, "its_most_stretched_bond": "Ru–O, by 12%", "bader_charge_of_the_bound_molecule_e": -1.37, "binding_energy_eV": {"r²SCAN+rVV10": -1.02, "rev-vdW-DF2": -0.7, "optB88-vdW": -0.89, "HSE06-D3(BJ)": -0.78, "spread": "0.32 eV (31%)"}, "vibrations": "calculated", "desorption": {"log10_rate_constant_per_second": {"r²SCAN+rVV10": [6.9, 9.0, 10.4], "rev-vdW-DF2": [10.8, 12.2, 13.1], "optB88-vdW": [8.5, 10.3, 11.5], "HSE06-D3(BJ)": [9.8, 11.4, 12.4], "spread": [3.9, 3.2, 2.7]}}}, "fastest_reaction_by_r²SCAN+rVV10_at_250_C": {"equation": "RuO₄ → RuO₄*, with new covalent bonds", "doubts": ["Some of these results are doubtful; see the notes after them."], "sort": "a reaction in which the face's Si–N bond parts", "lengths_at_its_top_Å": {"Si–N, parting": 2.58, "O–N, forming": 2.94, "O–Si, forming": 3.66}, "bader_charge_of_the_gas's_atoms_at_its_end_e": -1.26, "reaction_energy_eV": {"r²SCAN+rVV10": -1.44, "rev-vdW-DF2": -0.91, "optB88-vdW": -1.12, "HSE06-D3(BJ)": -1.99, "spread": "1.08 eV (75%)"}, "vibrations": "calculated and estimated", "notes_on_the_results": {"doubts": ["Its top has no imaginary vibration among the atoms that were moved, so it's very flat, or needs more of the face to move.", "Its reaction energy is that of a lower form of the product, to which no way was calculated."]}}, "other_reactions": [{"equation": "N–H* + RuO₄ → N–RuO₃(OH)*", "doubts": ["Some of these results are doubtful; see the notes after them."], "r²SCAN+rVV10": {"reaction_energy_eV": -0.33}, "notes_on_the_results": {"doubts": ["At 250 °C its product mostly falls back.", "The total spin changes on its way, and that crossing wasn't calculated.", "A path with a saddle 0.94 eV lower was passed over, for its poorer product or its other stages."]}}], "notes_on_the_results": {"doubts": ["In r²SCAN+rVV10 both the bound molecule and the face have gained spin, so an electron has probably moved between them, and the binding includes that.", "D3's coefficients for Ru switch near these structures, by a step of about 0.11 eV for each such atom, so HSE06-D3(BJ)'s values are less sure.", "The program warned of the electronic state or energy of the bound molecule (changed order)."]}}}, "inhibitor_on_the_clean_surfaces": {"TiN(100)": {"cell": "1.16 nm², 104 atoms before the gas, 3×3 k-points and 540 eV", "whole_molecule": {"held_by": "2 bonds between its O and the face's Ti and 1 bond between its C and the face's Ti", "shortest_distances_Å": {"its O to the face's Ti": 1.99, "its C to the face's Ti": 2.27}, "its_most_stretched_bond": "C–O, by 14%", "bader_charge_of_the_bound_molecule_e": -1.17, "binding_energy_eV": {"r²SCAN+rVV10": -2.19, "rev-vdW-DF2": -1.7, "optB88-vdW": -1.95, "spread": "0.49 eV (22%)"}, "vibrations": "calculated", "desorption": {"log10_prefactor_per_second_at_250_C": 19.9, "log10_rate_constant_per_second": {"r²SCAN+rVV10": [-0.6, 2.7], "rev-vdW-DF2": [0.3, 4.1, 6.6], "optB88-vdW": [-2.6, 1.8, 4.7]}}}, "fastest_reaction_by_r²SCAN+rVV10_at_250_C": {"equation": "Hacac → acac* + H*, by O–H scission, with the H going to the face's N", "doubts": ["Some of these results are doubtful; see the notes after them."], "sort": "scission of its O–H bond at the face's N", "lengths_at_its_top_Å": {"O–H, parting": 1.14, "H–N, forming": 1.37}, "bader_charge_of_the_gas's_atoms_at_its_end_e": -0.5, "vibrations": "calculated", "log10_prefactor_per_second_at_250_C": 14.4, "notes_on_the_results": {"doubts": ["By r²SCAN+rVV10 at 250 °C its H could return within a second, so its rate holds only if that H is carried off."]}}, "other_reactions": [{"equation": "Hacac → C₅H₇O₂* + H*, by C–H scission, with the H going to the face's N", "notes_on_the_results": {"doubts": ["At 250 °C its product mostly falls back."]}}]}, "Si₃N₄": {"cell": "1.16 nm², 105 atoms before the gas, 1×1 k-points and 540 eV", "whole_molecule": {"held_by": "2 hydrogen bonds between its O and the face's H", "shortest_distances_Å": {"its O to the face's H": 2.11}, "bader_charge_of_the_bound_molecule_e": 0.0, "binding_energy_eV": {"r²SCAN+rVV10": -0.72, "rev-vdW-DF2": -0.67, "optB88-vdW": -0.85, "HSE06-D3(BJ)": -0.76, "ωB97M-V": -0.76, "spread": "0.18 eV (25%)"}, "vibrations": "calculated", "desorption": {"log10_prefactor_per_second_at_250_C": 17.4, "log10_rate_constant_per_second": {"r²SCAN+rVV10": [10.2, 11.6, 12.5], "rev-vdW-DF2": [10.8, 12.0, 12.9], "optB88-vdW": [8.6, 10.3, 11.4], "HSE06-D3(BJ)": [9.7, 11.2, 12.2], "ωB97M-V": [9.6, 11.1, 12.1], "spread": [2.2, 1.7, 1.5]}}}, "fastest_reaction_by_r²SCAN+rVV10_at_250_C": {"equation": "NH₂* + Hacac → acac* + NH₃ (one of its paths)", "doubts": ["Its top is the highest structure on the lowest way through all that DFT's search calculated, and may be no true saddle.", "Some of these results are doubtful; see the notes after them."], "sort": "condensation of its O–H with the face's N–H group", "lengths_at_its_top_Å": {"O–H, parting": 1.83, "H–N, forming": 1.02, "Si–O, forming": 1.73}, "reaction_energy_with_the_by_product_in_the_gas_eV": {"r²SCAN+rVV10": -0.43, "rev-vdW-DF2": -0.37, "optB88-vdW": -0.56, "HSE06-D3(BJ)": -0.5, "ωB97M-V": -0.58, "spread": "0.21 eV (49%)"}, "vibrations": "calculated", "log10_prefactor_per_second_at_250_C": 11.9, "notes_on_the_results": {"doubts": ["An approximate top stands in for its transition state, so its rate is rough."]}}, "other_reactions": [{"equation": "Hacac → acac* + H*, by O–H scission, opening one of the face's Si–N bonds", "notes_on_the_results": {"doubts": ["At 250 °C its product mostly falls back."]}}, {"equation": "NH₂* + Hacac → acac* + NH₃ (one of its paths)", "r²SCAN+rVV10": {"reaction_energy_with_the_by_product_in_the_gas_eV": -0.04, "the_same_with_the_product_settled_to_a_lower_form_which_the_rates_do_not_use_eV": -0.2}}]}}, "inhibitor_layers": {"TiN(100)": {"form": "a layer of C₅H₇O₂ from Hacac, held by O–Ti bonds (Hacac → C₅H₇O₂* + ½ H₂)", "doubts": ["Some of these results are doubtful; see the notes after them."], "molecules_in_the_cell": 6, "molecules_per_nm2": 3.4, "height_Å": 5.0, "bonds_to_the_face": {"O–Ti": {"for_each_molecule": 2.0, "mean_Å": 1.98}}, "share_of_the_face_hidden_from_above": 0.95, "widest_opening_from_above_Å": 0.7, "widest_opening_with_one_missing_Å": 2.2, "energy_of_adding_the_first_eV": {"r²SCAN+rVV10": -2.22, "rev-vdW-DF2": -1.87, "optB88-vdW": -2.12, "spread": "0.35 eV (16%)"}, "loss_by_H₂": {"equation": "C₅H₇O₂* + H₂ → Hacac + H*", "note": "In r²SCAN+rVV10 its top is crossed far faster than this, and the rate is set by the escape of what leaves.", "reaction_energy_with_the_by_product_adsorbed_eV": {"r²SCAN+rVV10": 0.97, "rev-vdW-DF2": 1.17, "optB88-vdW": 1.17, "spread": "0.20 eV (21%)"}, "reaction_energy_with_the_by_product_in_the_gas_eV": {"r²SCAN+rVV10": 2.23, "rev-vdW-DF2": 1.91, "optB88-vdW": 2.25, "spread": "0.34 eV (15%)"}, "vibrations": "calculated", "log10_rate_per_molecule_per_second": {"r²SCAN+rVV10": [-16.7, -11.6, -8.1], "rev-vdW-DF2": [-12.9, -9.2, -7.2], "optB88-vdW": [-16.9, -11.8, -8.3], "spread": [4.0, 2.6, 1.1]}}, "notes_on_the_results": {"doubts": ["The program warned of the cell with 3 molecules (density in vacuum).", "The program warned of the cell with 4 molecules (density in vacuum).", "The program warned of the cell with 5 molecules (density in vacuum).", "The program warned of the cell with 7 molecules (density in vacuum).", "The program warned of the layer with a hole (density in vacuum)."]}}, "Si₃N₄": {"form": "a layer of C₅H₇O₂ from Hacac, held by O–Si bonds, in place of some of the face's NH₂ (Hacac + NH₂* → C₅H₇O₂* + NH₃)", "molecules_in_the_cell": 4, "molecules_per_nm2": 3.4, "height_Å": 4.0, "bonds_to_the_face": {"O–Si": {"for_each_molecule": 1.0, "mean_Å": 1.68}}, "hydrogen_bonds": {"the face's N–H to its O": {"for_each_molecule": 1.0, "mean_Å": 2.02}}, "share_of_the_face_hidden_from_above": 0.93, "widest_opening_from_above_Å": 1.2, "widest_opening_with_one_missing_Å": 3.9, "face's_protons_left_in_the_cell": {"N–H": 7}, "energy_of_adding_the_first_eV": {"r²SCAN+rVV10": -0.43, "rev-vdW-DF2": -0.37, "optB88-vdW": -0.56, "HSE06-D3(BJ)": -0.5, "ωB97M-V": -0.58, "spread": "0.21 eV (49%)"}, "notes_on_the_results": {"doubts": ["By r²SCAN+rVV10 this form wouldn't be taken up in 100 s at 100 Pa and then stay for a second, between 100 and 300 °C, so the layer may not form."]}}}, "precursor_on_a_full_layer": {"TiN(100)": {"cell": "1.78 nm², with 244 atoms in the slab and its layer, 2×2 k-points and a cutoff of 540 eV", "doubts": ["Some of these results are doubtful; see the notes after them."], "whole_molecule": {"held_by": "the charge that it has traded with the surface, with no bond or hydrogen bond, going by distances", "shortest_distances_Å": {"its O to an inhibitor's H": 2.19}, "height_of_its_Ru_above_the_undisturbed_layer's_highest_heavy_atom_Å": 2.6, "bader_charge_of_the_bound_molecule_e": -0.79, "binding_energy_eV": {"r²SCAN+rVV10": -1.64, "rev-vdW-DF2": -1.37, "optB88-vdW": -1.54, "spread": "0.27 eV (16%)"}, "vibrations": "estimated", "desorption": {"log10_prefactor_per_second_at_250_C": 15.4, "log10_rate_constant_per_second": {"r²SCAN+rVV10": [-2.8, 0.7, 3.0], "rev-vdW-DF2": [0.5, 3.3], "optB88-vdW": [-1.6, 1.6, 3.8]}}}, "note_on_the_rates": "They take the molecule to wait as the bound ion, whose coverage isn't known. An empty site's rate, which is an upper limit, has a log10 of 4.3 at 250 °C in r²SCAN+rVV10.", "other_reactions": [{"equation": "[C₅H₇O₂]* + RuO₄ → [C₅H₇O₂]O₂RuO₂*, where the inhibitor's group is in square brackets", "r²SCAN+rVV10": {"reaction_energy_eV": -1.98}}], "notes_on_the_results": {"doubts": ["The whole precursor binds more strongly once it has entered between the inhibitors, which is listed as a reaction.", "The bound precursor is partly or wholly an ion, with no bond to the face or the layer. Such ions repel, so this binding holds only for about one to a cell, and doesn't show that they would fill the sites. No hybrid checked that transfer of charge, which semilocal functionals tend to overstate."]}}, "Si₃N₄": "It isn't given here, since this layer isn't shown to stay at any of these temperatures, by any of the methods."}, "precursor_on_a_layer_with_one_molecule_missing": {"TiN(100)": {"cell": "1.78 nm², with 230 atoms in the slab and its layer, 2×2 k-points and a cutoff of 540 eV", "not_searched": ["No further reaction was searched, since in the learned potential the precursor reacts freely with the face itself."], "whole_molecule": "No adsorbed state in which it stays whole is given.", "notes_on_the_results": {"doubts": ["No sound bound state of the whole precursor was found."]}}, "Si₃N₄": "It isn't given here, since this layer isn't shown to stay at any of these temperatures, by any of the methods."}, "comparison": {"about": "These are calculated steps on ideal slabs, and no forecast of whether or where a film grows, even where the methods agree. A rule that we built on such steps called 22 of 50 published cases of selective deposition rightly (44%), where always saying “no selectivity” gets 25. What follows comes from the same states as the rates above. The precursor's uptake is how often an empty site gains it for at least a second. Where the bound molecule stays that long, every collision is assumed to count, less any that a calculated saddle before that state turns back. Otherwise it's the collisions times the chance of its likeliest reaction that leaves its central atom there. It has a range where a product can fall back or carry that atom off, or where the whole molecule, if it ignored its neighbours, would fill most sites but leaves within a second, as the further step that uses that state up takes a second or no time. Where r²SCAN+rVV10 has a by-product leave within that second, its calculated exit is the further step, and gives no range. By our own criterion the inhibitor stays where a lone molecule takes the layer's form within 100 s at 100 Pa, and then can't return to the gas within a second. A form that loses an H to a metal, or an acidic one to a bare metallic nitride's N or a metal's adsorbed O (whose hop to the metal is assumed), stays instead unless it's over 0.2 eV uphill in free energy, with that H adsorbed or gone as H₂ at 0.1 Pa, and always where we lack the H's energy. The layer is then taken to be complete, unless heat removes one of its molecules, or takes one over the top of a scission on a metal (other than a β hydrogen's), within a second, which may only thin it, and the precursor then has no rate. Nor has it where a form that wouldn't last crosses such a top, or loses one of two fragments other than H, sooner than it returns to the gas. Otherwise, where no form stays the surface is taken to be clean, though a few molecules may still break there, and where only another form does, whose layer wasn't calculated, the precursor has no rate. A layer is full by our own cut-off on what a further molecule gains, and a missing molecule's site is as it was before the inhibitor came. Further bonds, cross-links and reactions of a molecule's leftover ligands are left out, and only a few sorts of loss were searched. A form that has given off a by-product is assumed not to return, though on a hydroxylated oxide it might, by taking a neighbouring OH's proton.", "the_inhibitor's_fate": {"TiN(100)": {"note": "These leave out its decomposition, which has no calculated rate.", "r²SCAN+rVV10": ["stays unless it decomposes", "stays unless it decomposes", "stays unless it decomposes"], "rev-vdW-DF2": ["stays unless it decomposes", "stays unless it decomposes", "stays unless it decomposes"], "optB88-vdW": ["stays unless it decomposes", "stays unless it decomposes", "stays unless it decomposes"]}, "Si₃N₄": {"r²SCAN+rVV10": ["reacts too slowly to stay", "reacts too slowly to stay", "reacts too slowly to stay"], "rev-vdW-DF2": ["reacts too slowly to stay", "reacts too slowly to stay", "reacts too slowly to stay"], "optB88-vdW": ["reacts too slowly to stay", "reacts too slowly to stay", "reacts too slowly to stay"], "HSE06-D3(BJ)": ["reacts too slowly to stay", "reacts too slowly to stay", "reacts too slowly to stay"], "ωB97M-V": ["reacts too slowly to stay", "reacts too slowly to stay", "reacts too slowly to stay"]}}, "log10_of_the_precursor's_uptake_on_TiN(100)_over_that_on_Si₃N₄": {"without the inhibitor": {"r²SCAN+rVV10": ["7.5 to 10.4", "6.9 to 9.2", "6.4 to 8.4"], "rev-vdW-DF2": [9.5, 9.0, "7.8 to 10.1"], "optB88-vdW": [7.9, 7.3, "6.7 to 8.4"], "spread": [2.5, 2.1, 1.7]}}, "at_250_C": {"the inhibitor": "By r²SCAN+rVV10, on TiN(100) the inhibitor stays unless it decomposes, and on Si₃N₄ it reacts too slowly to stay. On TiN(100) the layer's form lasts only if the H that it loses is carried off. On TiN(100) no rate is given for the layer's loss by heat. On Si₃N₄ the inhibitor would react in about 10^4.3 s, so a longer dose or a slightly lower barrier would leave some of it. On Si₃N₄ the inhibitor's own barrier is rough, as its top is no saddle.", "without the inhibitor": "By r²SCAN+rVV10, on TiN(100) the precursor binds by 8.8 eV and stays, and is assumed to be taken up at every collision, which is an upper limit, as any barrier on its way in is left out. On TiN(100) its bound state already has a bond far longer than in the gas, and so is partly reacted. On Si₃N₄ the precursor is taken up by reacting (RuO₄ → RuO₄*, with new covalent bonds), at about 10^-5 s⁻¹, or at about 10^-3 s⁻¹ if the product of another path (N–H* + RuO₄ → N–RuO₃(OH)*), which can fall back, is used up at once. Its calculated uptake is at least tenfold faster on TiN(100) by all 3 methods."}}, "run_times": {"about": "Measured hours of all the calculations that this pair draws on, most of which other records share. A card is a GPU.", "programs": ["dft", "dft", "PET-MAD-S 1.6.0", "simple-dftd3 1.7"], "r²SCAN+rVV10": {"core_hours": 1962.79}, "rev-vdW-DF2": {"core_hours": 141.18}, "optB88-vdW": {"core_hours": 144.51}, "HSE06-D3(BJ)": {"core_hours": 1.15, "card_hours": 0.18}, "ωB97M-V": {"core_hours": 2.83, "card_hours": 0.19}, "searches, and other runs": {"core_hours": 505.71, "card_hours": 0.24}}}